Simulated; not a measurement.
{"formula": "Ge5Te4Se", "space_group": "C2/m", "property": "dielectric response", "method": {"name": "r²SCAN perturbation theory for the field, and r²SCAN+rVV10 finite displacements for the vibrations, at 0 K", "program": "dft", "known_error": "In our tests against measurements, in r²SCAN, electronic permittivities were typically 5% off (81 crystals)."}, "notes": ["The remaining notes are on the crystal's structure and ground state.", "With spin–orbit coupling a gap in r²SCAN+rVV10 is usually too narrow, so it needn't be nearer the real one than the gap without."], "caution": "Some of these results are doubtful; see the notes after them.", "structure": {"cell": {"a": 13.752, "b": 4.152, "c": 10.154, "beta": 119.47}, "sites": [["Ge", "2a", 0, 0, 0], ["Ge", "4i", 0.1961, 0, 0.7915], ["Ge", "4i", 0.4053, 0, 0.5943], ["Te", "4i", 0.1962, 0, 0.3038], ["Te", "4i", 0.3963, 0, 0.0964], ["Se", "2c", 0, 0, 0.5]], "relaxed_in": "r²SCAN+rVV10", "starting_structure": "a calculated one from the Alexandria database"}, "values": {"static_permittivity": null, "electronic_permittivity": null, "ionic_permittivity": null, "refractive_index": null, "principal_refractive_indices": null, "birefringence": null, "reflectance_below_the_gap": null, "electronic_polarisability_Å3_per_formula_unit": null, "static_permittivity_tensor": null, "electronic_permittivity_tensor": null, "born_charges_e": null, "infrared_active_frequencies_cm-1": null, "permittivity_that_each_adds": null, "other_optical_frequencies_cm-1": null, "highest_polar_longitudinal_frequency_cm-1": null}, "ground_state": {"method": "r²SCAN+rVV10", "program": "dft", "energy_above_hull_meV_per_atom": 61, "magnetic_order": "none"}, "notes_on_the_results": {"notes": ["The numbers that follow are only as calculated, and are too unsure to count as results. In r²SCAN+rVV10 the least direct gap is only 0.13 eV, under our limit of 0.3 eV, below which the response to a field may not be converged.", "Electronic permittivity ε∞, with the ions held: 88.20 along b, and from 83.05 to 84.61 in the plane of a and c, with a mean of 85.29. Well below the gap and above the vibrations, the mean gives a refractive index of 9.235, and the birefringence is 0.278. The least direct gap is only 0.13 eV in r²SCAN+rVV10, whose gaps are usually too narrow, so the electronic permittivity and the figures that grow with it may be too large. In our tests r²SCAN's ε∞ was 7% above measurement in GaAs, but 29% in Cu₂O, whose band edge has d states.", "Born charges in e, as means over directions: Ge1 +10.14, Ge2 +9.84, Ge3 +9.76, Te1 −9.69, Te2 −9.84, Se −10.28.", "The static permittivity is too unsure to count as a result. A vibration at Γ is imaginary, at 110i cm⁻¹, so in r²SCAN+rVV10 the crystal would distort, unless zero-point motion or heat holds it. The ions' response holds only at a minimum. Moving the atoms along the vibration at 110i cm⁻¹ would lower the space group to C2. From the electrons and the real vibrations alone, the static permittivity would be 101 along b, and from 83.9 to 95.2 in the plane of a and c, with a mean of 93.4. That leaves out a polar vibration that came out imaginary or at zero, so a real crystal's value may be far higher for a field along that vibration's dipole.", "Optical vibrations at Γ, without the longitudinal shift, run from 110i to 154 cm⁻¹, and number 27. Other imaginary ones lie at 107i and 103i cm⁻¹. The lowest optical vibration's kinetic energy is 60% Ge, 24% Te and 16% Se, and the highest one's 93% Ge. With the field that a long polar wave brings, the highest frequency in any direction is 154 cm⁻¹.", "By site, the lowest vibration's kinetic energy is 35% Ge3, 17% Ge2, 16% Se, 13% Te1 and 11% Te2.", "Spin–orbit coupling closes the gap in r²SCAN+rVV10, so these values, which leave it out, may be far off.", "The remaining notes are on the crystal's structure and ground state.", "In r²SCAN+rVV10, a gap as narrow as this crystal's is often half the real one, or less."]}, "run_times": {"this_property": ["r²SCAN+rVV10 finite-difference Γ-point phonons with their ground state (10 atoms, 144 k-points): 2.4 min on 16 vCPUs (AMD EPYC).", "r²SCAN DFPT permittivity and Born charges with their ground state (10 atoms, 144 k-points, 735-point k-mesh for the density and further k-points of its own for the field's response): 25 min on 16 vCPUs (AMD EPYC).", "Together these used 7.3 vCPU-hours."]}}